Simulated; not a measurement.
{"material": "amorphous Be₀.₆Sr₀.₄O₁ on monolayer MoTe₂", "family": "amorphous insulators on monolayer channels", "design": {"channel": "MoTe2", "host": "Be", "guest": "Sr", "share": 0.4, "nitrogen": 0}, "what": "one periodic stack of amorphous Be₀.₆Sr₀.₄O₁ and monolayer MoTe₂, with two interfaces", "formula": "Be51Mo12Sr34H8O89Te24", "method": "A stack is periodic, with one perfect trigonal prismatic sheet of 12 formula units between the two faces of a film of the insulator. The film was melted and quenched alone by the learned potential PET-MAD, with every mass set to 25 u, and four hydrogens on each face, which extra anions balance (two H₂O in an oxide). Restraints kept it within 21 Å, the anions apart, and each hydrogen on an anion near its face. That potential, with D3's dispersion, laid the sheet on the film and set the stack's height. Then r²SCAN+rVV10 relaxed its atoms for up to about eight steps at Γ, and r²SCAN at one other k-point lined up the sheet and the film's middle by the potentials at their atoms. The insulator's edges are medians over 6 cells of the glass alone, which PET-MAD quenched and r²SCAN relaxed. They are from PBE0 with 1/ε∞ of exact exchange, in one snapshot of PET-MAD's zero-point and 300 K vibrations. The sheet is cut from the 2H crystal, as r²SCAN+rVV10 relaxes that. Its edges are the free sheet's in HSE06, each moved as spin–orbit coupling moves r²SCAN's. The code is our DFT code, but for the crystal, the spin–orbit shifts and the glass's ε∞, which are VASP's.", "check_against_measurements": {"summary": "This method failed its check, against 20 barriers for holes by photoemission on MoS₂ and WS₂ of one or more layers. A change of insulator was 1.31 eV off (root mean square), where 0.5 was allowed and predicting no change gives 1.28. The values were 1.0 eV off, and the worst, one each of TiO₂ and ZnO, 2.5 eV. Three changes of channel on silica were 0.95 eV off, against 0.57. Six conduction edges by internal photoemission were from 0.4 eV too low to 1.4 eV too high. These figures are from before hydrogen was tethered to the anions in the melt. The channel's gap, which the barrier for electrons subtracts, is unchecked, as are the density, the permittivity and the bonds.", "properties": {}}, "caveats": ["The barriers rest on the dipoles of the film's faces, which the potential and the assumed amount of hydrogen set, and the standard errors leave that out. The potential feels no long-range field, and nothing keeps a film unpolarised. So a stack's barriers are for the film's middle, between faces whose own can differ by 2 eV. An insulator that is grown on a sheet may meet it quite differently, and its screening of the sheet's gap isn't included.", "A stack has a gap if r²SCAN gives it over 0.3 eV at its one k-point. The others are averaged in, and the mean is unsound if they are the majority.", "By our own rule, a cell is partly crystallised if its cations' strongest Bragg peak is over half a perfect crystal's. Glassy ones have 0.15 to 0.4 of it, and some lie between.", "The hybrid's gaps of these glasses can miss those of real films by about 2 eV either way. Silica's is 9.9 eV against a measured 8.9 (Afanas'ev and Stesmans, 2000).", "The quick quench leaves defects in some films, such as molecules of water, or silicon with under four anions."], "this_stack": {"electron_barrier_ev": 3.848, "hole_barrier_ev": 0.982, "r2scan_gap_at_one_k_point_ev": 0.431}, "mean_of_all_stacks": {"electron_barrier_ev": 3.3, "hole_barrier_ev": 1.53, "percent_with_a_gap": 100.0}, "partly_crystallised": false, "strongest_bragg_peak_of_the_cations": 0.092, "closest_pair_across_without_hydrogen": {"atoms": "Te–Be", "angstrom": 3.17}, "hydrogens_on_no_anion": 0, "oxygens_with_two_or_more_hydrogens": 0, "quench_ps": 15.0, "structure_from_learned_potential": {"lattice_angstrom": [[12.271, 0.0, 0.0], [-6.135, 10.627, 0.0], [0.0, 0.0, 26.463]], "sites_fractional": [["Mo", 0.1612, 0.6466, 0.0574], ["Te", 0.828, 0.3128, 0.9892], ["Te", 0.8286, 0.3115, 0.1242], ["Mo", 0.3261, 0.9772, 0.0561], ["Te", 0.9953, 0.6463, 0.9897], ["Te", 0.9957, 0.645, 0.1263], ["Mo", 0.1609, 0.1413, 0.0559], ["Te", 0.8286, 0.8091, 0.9931], ["Te", 0.8277, 0.8118, 0.1255], ["Mo", 0.3289, 0.4787, 0.0559], ["Te", 0.9943, 0.1435, 0.9883], ["Te", 0.9972, 0.1458, 0.123], ["Mo", 0.4955, 0.8114, 0.057], ["Te", 0.1601, 0.4804, 0.9897], ["Te", 0.1622, 0.4786, 0.1237], ["Mo", 0.4971, 0.3119, 0.0561], ["Te", 0.1596, 0.9746, 0.988], ["Te", 0.1632, 0.9791, 0.1257], ["Mo", 0.6585, 0.6427, 0.0584], ["Te", 0.329, 0.309, 0.9887], ["Te", 0.3279, 0.3102, 0.1219], ["Mo", 0.8271, 0.9791, 0.0574], ["Te", 0.4962, 0.6456, 0.9885], ["Te", 0.4923, 0.6436, 0.1254], ["Mo", 0.662, 0.144, 0.0564], ["Te", 0.3285, 0.811, 0.9891], ["Te", 0.328, 0.8125, 0.1245], ["Mo", 0.8288, 0.4802, 0.0576], ["Te", 0.4951, 0.1436, 0.9885], ["Te", 0.493, 0.1428, 0.1231], ["Mo", 0.9979, 0.8121, 0.0586], ["Te", 0.6627, 0.4799, 0.9892], ["Te", 0.6603, 0.4771, 0.1257], ["Mo", 0.9947, 0.3113, 0.0565], ["Te", 0.6617, 0.9772, 0.9886], ["Te", 0.6604, 0.9782, 0.1252], ["Sr", 0.5955, 0.4288, 0.2762], ["O", 0.9938, 0.0992, 0.3251], ["O", 0.3098, 0.5404, 0.696], ["O", 0.1078, 0.9689, 0.2811], ["O", 0.2915, 0.4471, 0.5119], ["O", 0.8356, 0.6424, 0.2581], ["Be", 0.9154, 0.7784, 0.3857], ["O", 0.7593, 0.3988, 0.6443], ["Be", 0.4096, 0.8063, 0.5656], ["O", 0.1352, 0.2451, 0.4693], ["Be", 0.2939, 0.4467, 0.3595], ["Sr", 0.4233, 0.7038, 0.4162], ["O", 0.6623, 0.2905, 0.5515], ["O", 0.6093, 0.7012, 0.3812], ["O", 0.816, 0.8958, 0.8776], ["Be", 0.0361, 0.1006, 0.5613], ["O", 0.3448, 0.2505, 0.5071], ["Be", 0.4979, 0.1525, 0.7633], ["O", 0.0042, 0.7904, 0.82], ["Sr", 0.893, 0.2253, 0.4399], ["O", 0.8756, 0.4909, 0.3236], ["Be", 0.8117, 0.0998, 0.5519], ["Be", 0.1744, 0.9623, 0.677], ["Be", 0.7434, 0.9784, 0.8708], ["O", 0.1083, 0.4491, 0.4482], ["O", 0.5677, 0.9528, 0.7373], ["O", 0.6859, 0.6761, 0.6768], ["O", 0.8638, 0.105, 0.8562], ["O", 0.2183, 0.2974, 0.6634], ["O", 0.0334, 0.0325, 0.8217], ["Sr", 0.0557, 0.3607, 0.554], ["Sr", 0.1764, 0.7678, 0.7795], ["Sr", 0.038, 0.1275, 0.7287], ["O", 0.5718, 0.8427, 0.4854], ["Sr", 0.2557, 0.179, 0.3064], ["Be", 0.1925, 0.7376, 0.3192], ["O", 0.2633, 0.0114, 0.6288], ["Be", 0.0263, 0.06, 0.3823], ["O", 0.3882, 0.5685, 0.3332], ["Be", 0.7353, 0.2208, 0.5444], ["O", 0.1777, 0.1519, 0.3895], ["Be", 0.7807, 0.7251, 0.2891], ["Be", 0.1215, 0.7297, 0.6616], ["O", 0.7227, 0.9482, 0.5634], ["O", 0.0742, 0.8191, 0.6798], ["O", 0.5912, 0.429, 0.6952], ["Sr", 0.8002, 0.4907, 0.4096], ["Be", 0.2454, 0.2917, 0.5174], ["Sr", 0.494, 0.442, 0.4672], ["Be", 0.9854, 0.9468, 0.3096], ["Sr", 0.2589, 0.2169, 0.8311], ["Be", 0.2077, 0.6821, 0.5174], ["Be", 0.0303, 0.251, 0.3153], ["O", 0.2246, 0.9994, 0.8158], ["Be", 0.5411, 0.3261, 0.3774], ["O", 0.8465, 0.8706, 0.2849], ["Sr", 0.3133, 0.5344, 0.8018], ["O", 0.2157, 0.6539, 0.2749], ["Sr", 0.3731, 0.5071, 0.5947], ["O", 0.479, 0.4452, 0.8428], ["O", 0.041, 0.6471, 0.6169], ["Sr", 0.8834, 0.0612, 0.2426], ["O", 0.5562, 0.1617, 0.8205], ["Be", 0.1417, 0.8688, 0.2918], ["O", 0.4791, 0.2313, 0.334], ["Sr", 0.724, 0.1283, 0.7912], ["O", 0.9397, 0.1339, 0.5274], ["Sr", 0.2089, 0.0527, 0.4596], ["O", 0.9818, 0.9144, 0.3696], ["Be", 0.0238, 0.5033, 0.4726], ["O", 0.1314, 0.8306, 0.4887], ["Sr", 0.8491, 0.6148, 0.6952], ["Sr", 0.4245, 0.1403, 0.5562], ["Be", 0.5555, 0.7412, 0.5248], ["O", 0.3706, 0.0033, 0.4817], ["Sr", 0.5256, 0.7147, 0.7121], ["O", 0.0259, 0.285, 0.2549], ["O", 0.1675, 0.2417, 0.5685], ["Be", 0.9036, 0.6652, 0.8001], ["O", 0.3893, 0.8132, 0.8016], ["O", 0.2777, 0.8814, 0.2887], ["O", 0.5279, 0.707, 0.8016], ["Be", 0.1966, 0.4012, 0.6863], ["Be", 0.6147, 0.5374, 0.6576], ["Sr", 0.2456, 0.4742, 0.2546], ["Be", 0.7844, 0.1573, 0.3379], ["Be", 0.0612, 0.3721, 0.7617], ["Sr", 0.4345, 0.9721, 0.6587], ["O", 0.9044, 0.7299, 0.4412], ["Sr", 0.8495, 0.2729, 0.6787], ["O", 0.2434, 0.3955, 0.8819], ["Sr", 0.8573, 0.5142, 0.5602], ["O", 0.6356, 0.2688, 0.2375], ["Be", 0.6552, 0.3024, 0.6084], ["Be", 0.5134, 0.8191, 0.8195], ["Be", 0.6731, 0.9795, 0.7003], ["Sr", 0.611, 0.3953, 0.7884], ["O", 0.3898, 0.0057, 0.7463], ["Sr", 0.8183, 0.8415, 0.4924], ["Be", 0.1401, 0.2009, 0.6232], ["O", 0.8799, 0.4039, 0.4793], ["O", 0.7634, 0.6133, 0.7939], ["Be", 0.6723, 0.6287, 0.566], ["O", 0.2341, 0.7225, 0.6841], ["Be", 0.621, 0.9624, 0.5222], ["O", 0.6987, 0.086, 0.3823], ["Be", 0.9129, 0.6304, 0.3105], ["Be", 0.9813, 0.484, 0.7814], ["Sr", 0.8595, 0.3393, 0.2609], ["O", 0.8114, 0.0622, 0.7106], ["O", 0.5823, 0.5181, 0.6006], ["O", 0.0581, 0.7343, 0.3159], ["Be", 0.0241, 0.731, 0.4567], ["Be", 0.2364, 0.6016, 0.6685], ["O", 0.7395, 0.1118, 0.2839], ["O", 0.6288, 0.2408, 0.7307], ["O", 0.8192, 0.6781, 0.3485], ["O", 0.0821, 0.5672, 0.5295], ["Be", 0.3129, 0.7897, 0.2611], ["Be", 0.9254, 0.023, 0.8485], ["O", 0.1847, 0.534, 0.6166], ["O", 0.6157, 0.8949, 0.6537], ["Sr", 0.5205, 0.0694, 0.2901], ["O", 0.706, 0.1087, 0.5068], ["Be", 0.6704, 0.6169, 0.3581], ["Sr", 0.569, 0.1186, 0.441], ["Sr", 0.0687, 0.4951, 0.3554], ["Sr", 0.8106, 0.8832, 0.6354], ["O", 0.5132, 0.9467, 0.5695], ["O", 0.0427, 0.6224, 0.4339], ["Be", 0.0812, 0.933, 0.8201], ["Sr", 0.0723, 0.859, 0.578], ["Be", 0.0099, 0.1047, 0.4826], ["O", 0.5809, 0.3113, 0.4305], ["O", 0.0417, 0.0102, 0.5196], ["O", 0.9356, 0.0468, 0.4315], ["O", 0.1708, 0.3579, 0.3338], ["O", 0.6091, 0.6527, 0.5179], ["O", 0.5972, 0.4727, 0.3693], ["Be", 0.2113, 0.416, 0.4623], ["Sr", 0.6626, 0.673, 0.8497], ["O", 0.1325, 0.3059, 0.7882], ["O", 0.9131, 0.3362, 0.7792], ["O", 0.8281, 0.2201, 0.5845], ["O", 0.4861, 0.7367, 0.5757], ["O", 0.2682, 0.7535, 0.5663], ["Be", 0.6297, 0.322, 0.6834], ["Be", 0.1407, 0.6205, 0.5899], ["O", 0.4022, 0.2095, 0.7679], ["O", 0.1935, 0.0525, 0.7202], ["Be", 0.1856, 0.699, 0.4227], ["Be", 0.2897, 0.0569, 0.7641], ["Be", 0.595, 0.8885, 0.5966], ["O", 0.451, 0.8613, 0.243], ["Sr", 0.7672, 0.9254, 0.3639], ["O", 0.9486, 0.5836, 0.7685], ["O", 0.3041, 0.4137, 0.4152], ["O", 0.6176, 0.928, 0.8503], ["O", 0.063, 0.3601, 0.7029], ["Sr", 0.0241, 0.3272, 0.8605], ["Be", 0.2037, 0.2676, 0.4175], ["Be", 0.447, 0.9243, 0.7657], ["O", 0.1162, 0.5183, 0.7961], ["O", 0.9194, 0.2699, 0.3464], ["Be", 0.5299, 0.6369, 0.3309], ["O", 0.6295, 0.64, 0.2948], ["O", 0.2436, 0.7177, 0.372], ["O", 0.2781, 0.745, 0.4685], ["Sr", 0.3721, 0.2353, 0.6806], ["O", 0.5379, 0.2147, 0.6384], ["O", 0.022, 0.0675, 0.6223], ["O", 0.82, 0.7135, 0.5695], ["Be", 0.2734, 0.8686, 0.4841], ["O", 0.3741, 0.3631, 0.2486], ["H", 0.889, 0.6854, 0.2299], ["H", 0.494, 0.8172, 0.233], ["H", 0.3652, 0.3313, 0.2146], ["H", 0.6206, 0.2477, 0.2023], ["H", 0.2741, 0.4276, 0.9151], ["H", 0.4266, 0.4403, 0.8709], ["H", 0.8485, 0.8851, 0.9093], ["H", 0.4918, 0.1082, 0.8439]]}, "structure_after_r2scan": {"lattice_angstrom": [[12.271, 0.0, 0.0], [-6.135, 10.627, 0.0], [0.0, 0.0, 26.463]], "sites_fractional": [["Mo", 0.1361, 0.5901, 0.0562], ["Te", 0.8152, 0.2677, 0.9925], ["Te", 0.815, 0.2665, 0.1186], ["Mo", 0.3151, 0.9457, 0.0546], ["Te", 0.9825, 0.6008, 0.9852], ["Te", 0.9823, 0.601, 0.1271], ["Mo", 0.1386, 0.0867, 0.0544], ["Te", 0.8162, 0.7654, 0.9934], ["Te", 0.815, 0.7663, 0.1186], ["Mo", 0.3159, 0.4454, 0.054], ["Te", 0.9843, 0.1016, 0.985], ["Te", 0.9856, 0.0999, 0.124], ["Mo", 0.4941, 0.7665, 0.0551], ["Te", 0.1452, 0.4353, 0.9868], ["Te", 0.15, 0.4338, 0.1252], ["Mo", 0.4972, 0.2664, 0.0544], ["Te", 0.1485, 0.9318, 0.9838], ["Te", 0.1504, 0.9341, 0.1261], ["Mo", 0.6348, 0.5865, 0.055], ["Te", 0.3177, 0.2654, 0.991], ["Te", 0.3175, 0.2661, 0.1164], ["Mo", 0.8164, 0.9459, 0.0549], ["Te", 0.4829, 0.6015, 0.9842], ["Te", 0.4805, 0.5992, 0.1253], ["Mo", 0.6358, 0.0872, 0.0553], ["Te", 0.3149, 0.7666, 0.9916], ["Te", 0.3156, 0.7677, 0.1188], ["Mo", 0.8161, 0.4477, 0.0559], ["Te", 0.4827, 0.0989, 0.9838], ["Te", 0.4805, 0.0984, 0.1252], ["Mo", 0.9962, 0.767, 0.0558], ["Te", 0.6506, 0.4342, 0.9844], ["Te", 0.6478, 0.4344, 0.1256], ["Mo", 0.9938, 0.2669, 0.0558], ["Te", 0.6496, 0.934, 0.9851], ["Te", 0.6494, 0.9331, 0.1254], ["Sr", 0.5941, 0.4352, 0.275], ["O", 0.9955, 0.108, 0.324], ["O", 0.306, 0.5449, 0.697], ["O", 0.1066, 0.975, 0.2792], ["O", 0.2917, 0.4557, 0.5116], ["O", 0.8375, 0.651, 0.2567], ["Be", 0.9156, 0.7867, 0.3857], ["O", 0.764, 0.4117, 0.6453], ["Be", 0.4122, 0.8167, 0.5666], ["O", 0.1373, 0.2523, 0.4692], ["Be", 0.294, 0.4536, 0.3591], ["Sr", 0.4226, 0.7055, 0.4188], ["O", 0.6644, 0.3044, 0.5522], ["O", 0.6099, 0.7072, 0.3814], ["O", 0.8379, 0.9042, 0.88], ["Be", 0.0355, 0.1107, 0.5614], ["O", 0.3462, 0.2593, 0.5085], ["Be", 0.5092, 0.1677, 0.7646], ["O", 0.0103, 0.8016, 0.8256], ["Sr", 0.8899, 0.2316, 0.4398], ["O", 0.8741, 0.4976, 0.3236], ["Be", 0.812, 0.1108, 0.5515], ["Be", 0.1802, 0.9728, 0.6798], ["Be", 0.7547, 0.9766, 0.873], ["O", 0.1088, 0.457, 0.4481], ["O", 0.5724, 0.9595, 0.7417], ["O", 0.6899, 0.6873, 0.6775], ["O", 0.8689, 0.1078, 0.8597], ["O", 0.2192, 0.3031, 0.6648], ["O", 0.0463, 0.0458, 0.8232], ["Sr", 0.0551, 0.371, 0.5538], ["Sr", 0.181, 0.7739, 0.784], ["Sr", 0.0396, 0.1296, 0.7286], ["O", 0.5694, 0.8503, 0.4868], ["Sr", 0.2542, 0.1874, 0.3051], ["Be", 0.1957, 0.7447, 0.3175], ["O", 0.2672, 0.022, 0.6312], ["Be", 0.0281, 0.0681, 0.3817], ["O", 0.3891, 0.5742, 0.3325], ["Be", 0.7363, 0.2338, 0.5436], ["O", 0.1795, 0.1597, 0.3887], ["Be", 0.7818, 0.732, 0.2888], ["Be", 0.1247, 0.741, 0.6635], ["O", 0.7242, 0.9599, 0.5637], ["O", 0.0782, 0.8302, 0.6832], ["O", 0.5976, 0.4409, 0.6975], ["Sr", 0.7985, 0.4979, 0.4105], ["Be", 0.2464, 0.3005, 0.518], ["Sr", 0.4949, 0.4483, 0.4668], ["Be", 0.9854, 0.953, 0.3086], ["Sr", 0.2665, 0.226, 0.8299], ["Be", 0.209, 0.6917, 0.517], ["Be", 0.0308, 0.2593, 0.3149], ["O", 0.2352, 0.0084, 0.8181], ["Be", 0.5419, 0.3338, 0.3758], ["O", 0.8464, 0.8774, 0.2839], ["Sr", 0.3093, 0.5362, 0.7992], ["O", 0.2234, 0.6674, 0.2718], ["Sr", 0.372, 0.5142, 0.5944], ["O", 0.4924, 0.4634, 0.845], ["O", 0.0467, 0.6629, 0.6174], ["Sr", 0.8825, 0.0699, 0.2442], ["O", 0.564, 0.1695, 0.8226], ["Be", 0.1422, 0.8761, 0.2911], ["O", 0.4793, 0.2414, 0.3311], ["Sr", 0.7325, 0.1359, 0.794], ["O", 0.9398, 0.1448, 0.5264], ["Sr", 0.2083, 0.0613, 0.4608], ["O", 0.9835, 0.9223, 0.3686], ["Be", 0.0243, 0.5123, 0.4727], ["O", 0.1301, 0.8383, 0.49], ["Sr", 0.8537, 0.6281, 0.6984], ["Sr", 0.4295, 0.1507, 0.5571], ["Be", 0.556, 0.7503, 0.5266], ["O", 0.3699, 0.0124, 0.4832], ["Sr", 0.5225, 0.7228, 0.707], ["O", 0.026, 0.2946, 0.2533], ["O", 0.1666, 0.2519, 0.569], ["Be", 0.9077, 0.678, 0.8037], ["O", 0.3967, 0.8382, 0.8087], ["O", 0.2802, 0.8926, 0.2881], ["O", 0.5148, 0.71, 0.7951], ["Be", 0.195, 0.406, 0.6867], ["Be", 0.6185, 0.5479, 0.6591], ["Sr", 0.249, 0.484, 0.2553], ["Be", 0.7831, 0.1644, 0.337], ["Be", 0.0519, 0.364, 0.7608], ["Sr", 0.4425, 0.9858, 0.6604], ["O", 0.9037, 0.7385, 0.4412], ["Sr", 0.8475, 0.2797, 0.6782], ["O", 0.2514, 0.3967, 0.8825], ["Sr", 0.8613, 0.5273, 0.5617], ["O", 0.6358, 0.2781, 0.2333], ["Be", 0.6593, 0.3152, 0.6093], ["Be", 0.5139, 0.8253, 0.8184], ["Be", 0.6773, 0.9894, 0.7036], ["Sr", 0.622, 0.4118, 0.79], ["O", 0.3993, 0.0209, 0.7469], ["Sr", 0.8189, 0.8497, 0.4938], ["Be", 0.1421, 0.2092, 0.6236], ["O", 0.8808, 0.4118, 0.4794], ["O", 0.7699, 0.6342, 0.7943], ["Be", 0.6711, 0.636, 0.5674], ["O", 0.234, 0.7283, 0.687], ["Be", 0.6203, 0.9724, 0.5226], ["O", 0.6977, 0.0906, 0.3811], ["Be", 0.9133, 0.6373, 0.3101], ["Be", 0.9878, 0.4951, 0.7875], ["Sr", 0.8597, 0.3487, 0.261], ["O", 0.8157, 0.0736, 0.7145], ["O", 0.581, 0.5261, 0.6026], ["O", 0.06, 0.7399, 0.3136], ["Be", 0.0238, 0.7391, 0.457], ["Be", 0.2329, 0.6067, 0.6697], ["O", 0.7381, 0.1213, 0.2825], ["O", 0.6397, 0.2543, 0.7326], ["O", 0.8213, 0.6863, 0.3479], ["O", 0.0829, 0.5773, 0.5295], ["Be", 0.3164, 0.8041, 0.2584], ["Be", 0.9384, 0.0326, 0.8514], ["O", 0.1832, 0.5424, 0.6171], ["O", 0.621, 0.9134, 0.655], ["Sr", 0.5205, 0.0812, 0.2892], ["O", 0.7045, 0.1187, 0.5065], ["Be", 0.6718, 0.624, 0.3574], ["Sr", 0.5643, 0.1206, 0.4397], ["Sr", 0.0661, 0.5015, 0.3571], ["Sr", 0.8115, 0.8918, 0.635], ["O", 0.5149, 0.9579, 0.5705], ["O", 0.0436, 0.6319, 0.4332], ["Be", 0.0917, 0.9445, 0.8224], ["Sr", 0.0764, 0.8724, 0.5795], ["Be", 0.0103, 0.1135, 0.4823], ["O", 0.5794, 0.3151, 0.4288], ["O", 0.0405, 0.0193, 0.52], ["O", 0.9368, 0.055, 0.4307], ["O", 0.171, 0.3658, 0.3328], ["O", 0.6076, 0.66, 0.5192], ["O", 0.5984, 0.4802, 0.3684], ["Be", 0.211, 0.4224, 0.4622], ["Sr", 0.6587, 0.6951, 0.8445], ["O", 0.1306, 0.3106, 0.7883], ["O", 0.9203, 0.3456, 0.7827], ["O", 0.8281, 0.2311, 0.5842], ["O", 0.4891, 0.7477, 0.5784], ["O", 0.2707, 0.7628, 0.5658], ["Be", 0.6367, 0.3345, 0.6849], ["Be", 0.1438, 0.6326, 0.5903], ["O", 0.4129, 0.2228, 0.77], ["O", 0.2009, 0.0636, 0.7235], ["Be", 0.1871, 0.7088, 0.4217], ["Be", 0.2998, 0.0674, 0.766], ["Be", 0.599, 0.9039, 0.5978], ["O", 0.451, 0.8783, 0.2355], ["Sr", 0.7672, 0.9317, 0.3648], ["O", 0.9478, 0.5899, 0.7738], ["O", 0.3044, 0.421, 0.4147], ["O", 0.6275, 0.9102, 0.8534], ["O", 0.0607, 0.365, 0.703], ["Sr", 0.032, 0.3364, 0.8614], ["Be", 0.2046, 0.2748, 0.4173], ["Be", 0.4536, 0.9407, 0.7692], ["O", 0.1209, 0.5369, 0.8069], ["O", 0.9189, 0.2767, 0.3454], ["Be", 0.5309, 0.6441, 0.3312], ["O", 0.6305, 0.6469, 0.2947], ["O", 0.2439, 0.7231, 0.3707], ["O", 0.279, 0.7554, 0.4678], ["Sr", 0.3776, 0.2462, 0.6822], ["O", 0.5442, 0.2258, 0.6404], ["O", 0.0227, 0.0757, 0.6227], ["O", 0.8195, 0.7227, 0.5707], ["Be", 0.2728, 0.8772, 0.4849], ["O", 0.3744, 0.371, 0.2433], ["H", 0.8978, 0.7045, 0.2319], ["H", 0.4968, 0.8348, 0.2301], ["H", 0.3608, 0.3312, 0.2106], ["H", 0.6295, 0.2429, 0.2003], ["H", 0.2934, 0.4335, 0.9137], ["H", 0.4282, 0.4508, 0.8692], ["H", 0.8765, 0.8629, 0.8971], ["H", 0.4936, 0.1165, 0.844]]}, "definitions": "The barrier for holes is the channel's valence edge less the insulator's, and that for electrons is the insulator's conduction edge less the channel's. By our own rule, the glass's valence edge passes over one filled level for every 20 anions, which in oxides usually puts it 0.2 to 0.7 eV under the highest, and with nitrogen can put it further. Its conduction edge passes over up to as many empty levels that are spread over fewer than ten atoms.", "run_times": ["r²SCAN and HSE06 on the channel in our DFT code, 2 runs (3 to 12 atoms): 17 to 235 s each on 16 vCPUs (AMD EPYC, Intel Xeon).", "melt, quench and vibrations of the glass with PET-MAD, 6 runs (126 atoms): 2,627 to 2,854 s each on 4 vCPUs (AMD EPYC).", "r²SCAN relaxation of the glass in our DFT code, 6 runs (126 atoms): 88 to 241 s each on 16 vCPUs (AMD EPYC).", "levels of the glass in our DFT code, once with HSE06 and twice with dielectric-dependent PBE0, 6 runs (126 atoms): 231 to 379 s each on 16 vCPUs (AMD EPYC).", "melt and quench of the film with PET-MAD, 16 runs (182 atoms): 2,975 to 3,681 s each on 4 vCPUs (AMD EPYC).", "relaxation of the sheet on the film with PET-MAD and D3, 16 runs (218 atoms): 754 to 1,053 s each on 4 vCPUs (AMD EPYC).", "r²SCAN+rVV10 relaxation of the stack in our DFT code, 16 runs (218 atoms): 121 to 629 s each on 16 vCPUs (AMD EPYC, Intel Xeon)."]}